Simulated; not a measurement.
{"formula": "MgNiPdAl", "space_group": "F-43m", "property": "plasma frequency and Fermi velocity", "method": {"name": "r²SCAN", "program": "The DFT code and BoltzTraP2 26.3.1", "known_error": "In our tests on 28 metals, its plasma frequencies missed the measured ones by 13% in the median and were mostly too high, most of all in the magnets Fe and FeSn, at 1.7 and 2.6 times the measured."}, "notes": ["BoltzTraP2 interpolated the bands from 120 irreducible k-points. The sums over the Fermi surface are at 300 K, without spin–orbit coupling. The plasma frequency is Drude's, unscreened. All electrons are taken to have one mean free path λ, which isn't calculated. Correlations that make electrons heavier are left out."], "structure": {"cell": {"a": 6.037}, "sites": [["Mg", "4a", 0, 0, 0], ["Ni", "4c", 0.25, 0.25, 0.25], ["Pd", "4d", 0.75, 0.75, 0.75], ["Al", "4b", 0.5, 0.5, 0.5]], "relaxed_in": "r²SCAN", "starting_structure": "a calculated one from the Open Quantum Materials Database"}, "values": {"plasma_frequency_eV": 7.29, "rms_fermi_velocity_1e5_m_per_s": 7.88, "resistivity_times_mean_free_path_1e-16_ohm_m2": 7.47}, "ground_state": {"method": "r²SCAN", "program": "dft", "energy_above_hull_meV_per_atom": 111, "magnetic_order": "none"}, "notes_on_the_results": {"notes": ["On their own k-mesh, these sums have 0.45 states per eV and atom at the Fermi level."]}, "run_times": {"this_property": ["r²SCAN single point with band energies, 3 runs (4 atoms, 9×9×9 k-mesh): from 6 s (bands at 56 k-points) to 14 s (bands at 320 k-points) on 4 vCPUs (AMD EPYC), summing to 28 s.", "BoltzTraP2, band interpolation and Boltzmann transport, 2 runs (4 atoms, 3 bands): 7 s (120 irreducible k-points) and 8 s (56 irreducible k-points) on 4 vCPUs (Intel Xeon).", "Together these used 2.9 vCPU-minutes."]}}